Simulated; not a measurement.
{"formula": "MgHfNiCu", "space_group": "F-43m", "property": "optical response and colour of a metal", "method": {"name": "r²SCAN", "program": "dft", "known_error": "In our tests on 21 metals, its reflectance near 633 nm missed the measured one by 4 percentage points in the median, but by 19 to 28 in copper, TiN and AuAl₂, and in an earlier test by 38 in VN."}, "notes": ["The spectrum is that of independent particles, without local fields or spin–orbit coupling. The free electrons' damping isn't calculated, but taken as 0.1 eV. The transitions between bands are smeared by 0.1 eV, and their lifetimes, which would smooth peaks and dips, are left out.", "A reflectance is a flat surface's at normal incidence, and the colour is that of its mirror reflection in daylight. They and ε are means over polarisations. The film is free-standing and has that mean ε, and the sunlight is AM1.5G. The sphere is far smaller than the wavelength, and a value for a range is a mean over photon energy. The dip is the lowest clear local minimum from 390 to 750 nm, and its place is only rough.", "r²SCAN puts the filled d bands of Cu too high, so any transitions from them begin too low, in a true metal by some tenths of an eV.", "The lowest plasmon is taken as the first energy at which ε₁ rises through zero with an ε₂ under 2, or under 5 if that zero is sharp. The strongest peak of energy loss can lie far higher. Over 8 eV ε₁ often grazes zero, so the plasmon can be many eV wide, and another zero could have counted. Its energy hasn't been tested against measurement."], "structure": {"cell": {"a": 6.236}, "sites": [["Mg", "4a", 0, 0, 0], ["Hf", "4b", 0.5, 0.5, 0.5], ["Ni", "4c", 0.25, 0.25, 0.25], ["Cu", "4d", 0.75, 0.75, 0.75]], "relaxed_in": "r²SCAN", "starting_structure": "a calculated one from the Alexandria database"}, "values": {"unscreened_plasma_energy_of_free_electrons_eV": 5.23, "lowest_plasmon_eV": 14.07, "interband_onset_eV": null, "reflectance_percent": {"450 nm": 42, "550 nm": 44, "633 nm": 43, "650 nm": 43}, "permittivity_at_633_nm": {"ε1": 0.08, "ε2": 11}, "dip_in_reflectance": {"wavelength_nm": 510, "reflectance_percent": 37}, "interband_ε2": {"0.5 eV": 100, "0.75 eV": 40, "1 eV": 19, "1.25 eV": 12, "1.5 eV": 8.7, "2 eV": 11, "3 eV": 14, "5 eV": 8.5}, "colour_CIELAB": {"L*": 71, "a*": 3, "b*": 1, "C*": 3}, "sunlight_absorbed_by_an_opaque_piece_percent": 39, "daylight_through_a_10_nm_film_percent": 39, "absorption_of_a_small_sphere_in_water_um2_per_um3": {"400 to 700 nm": 19, "700 to 1350 nm": 8.3}, "mean_interband_ε2_from_800_to_2500_nm": 29}, "ground_state": {"method": "r²SCAN", "program": "dft", "energy_above_hull_meV_per_atom": 87, "magnetic_order": "none"}, "notes_on_the_results": {"notes": ["The mean ε₁ first rises through zero at 1.95 eV, but with an ε₂ of 10 that is too damped to count as a plasmon. The lowest zero that is sharp, or has little loss, is the plasmon at 14.07 eV.", "Up to 8 eV, the mean ε₂ of the transitions between bands has local peaks of 14 at 3.0 eV and 11 at 4.4 eV. It is already over 1 at 0.3 eV, the lowest energy that is looked at, so no onset is given. A clear window, in which it stays under 1 just above the plasmon, is looked for only where the plasmon lies under 5 eV.", "Between 0.5 and 5 eV, a small sphere of it in water absorbs with its most prominent peak at 3.91 eV, where its cross-section for each volume is 43 μm² per μm³ and ε is −0.38 + 8.6i. By 5 eV that cross-section has risen further, to 61. The sphere's plasmon needs ε₁ near −3.5 and a small ε₂."]}, "run_times": {"this_property": ["r²SCAN single point with independent-particle optics (4 atoms, 1,024 k-points, 68 bands, k·p interpolation between the k-points): 22 s on 4 vCPUs (AMD EPYC)."]}}